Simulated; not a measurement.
{"formula": "Cu3TaS4", "space_group": "P-43m", "property": "core-level binding energy in X-ray photoemission", "of": {"line": "Ta 4f7/2"}, "method": {"name": "HSE06 without the valence electrons' spin–orbit coupling, with a core electron taken out of one atom in a supercell of 32 atoms, and the valence electrons relaxed (ΔSCF)", "program": "dft", "known_error": "In our tests without moments, this calculation in HSE06 put 15 measured lines of elements past Ti too low by 0.4 to 2.8 eV, so only differences between one element's crystals should be set against measurements."}, "notes": ["The hole leaves the supercell charged. The DFT code adds 0.41 eV for its periodic images, with the electrons' permittivity of 5.8 that it gives in r²SCAN.", "Counted from the valence band's top, an energy tells as much of that top as of the atom's charge, and a spectrum that is counted from the Fermi level would lie higher.", "By the DFT code's own estimate, its PAW data for the atom with the hole could move these energies by up to 0.25 eV.", "The energies are the calculation's own, with no measured line to set their scale. In the supercell, the DFT code's search for a lower state of the electrons was off. Satellites, vibrations and surfaces are left out.", "The remaining notes are on the crystal's structure and ground state.", "r²SCAN puts Cu's and Ag's filled d levels too high, so such a compound's gap is typically 0.6 to 1.1 eV too narrow, and can close."], "values": {"binding_energy_from_the_valence_band_top_eV": 22.82, "counted_from": "the valence band's top"}, "structure": {"cell": {"a": 5.493}, "sites": [["Cu", "3c", 0, 0.5, 0.5], ["Ta", "1b", 0.5, 0.5, 0.5], ["S", "4e", 0.2576, 0.2576, 0.2576]], "relaxed_in": "r²SCAN", "starting_structure": "a calculated one from the Materials Project"}, "ground_state": {"method": "r²SCAN", "program": "dft", "energy_above_hull_meV_per_atom": 0, "magnetic_order": "none"}, "notes_on_the_results": {"notes": ["The same calculation in plain r²SCAN gives 23.74 eV. Part of that difference is the core's own, and alike in all of the element's crystals."]}, "run_times": {"this_property": ["HSE06 single point (8 atoms, 32 k-points): 6 s on 16 vCPUs (AMD EPYC).", "r²SCAN DFPT permittivity and Born charges with their ground state (8 atoms, 108 k-points, 108-point k-mesh for the density and further k-points of its own for the field's response): 14 s on 4 vCPUs (AMD EPYC).", "pydefect, image-charge correction: 1 s on 4 vCPUs (Intel Xeon).", "HSE06 ΔSCF core-level binding energy from a ground state and a spin-polarised core-hole run (32 atoms, 2×2×2 k-mesh): 3.9 min on 16 vCPUs (AMD EPYC).", "r²SCAN single point (8 atoms, 32 k-points): 5 s on 4 vCPUs (AMD EPYC).", "r²SCAN ΔSCF core-level binding energy from a ground state and a spin-polarised core-hole run (32 atoms, 2×2×2 k-mesh): 31 s on 16 vCPUs (AMD EPYC).", "Together these used 73 vCPU-minutes."]}}